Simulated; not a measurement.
{"material": "amorphous Sr₂Tb₂O₅ on GaN", "family": "amorphous insulators on GaN and silicon carbide", "design": {"channel": "GaN", "host": "Tb", "guest": "Sr", "share": 0.5, "nitrogen": 0}, "what": "one cell of amorphous Sr₂Tb₂O₅", "formula": "Sr22Tb22O55", "method": "Quenched from the melt with the learned potential PET-MAD, which also gave the vibrations, and relaxed with its cell in r²SCAN (our DFT code). The gap with vibrations is from one snapshot, so its difference from the gap at rest is noisy. A gap is at Γ. It passes over one filled level for every 20 anions, and up to as many empty ones that are spread over fewer than ten atoms. The optical permittivity is from r²SCAN in VASP.", "check_against_measurements": {"summary": "Barriers for holes were compared with 18 photoemission values from three groups, mostly of simple oxides on GaN. A change of insulator within one group's values was 0.63 eV off, against 1.03 eV for predicting no change, but among the metal oxides alone it was hardly better than predicting no change. Barriers for electrons failed the same check (1.6 eV off, no better than no change), and oxynitrides, the interface's own dipole and the other properties are unchecked.", "properties": {"barrier for holes": {"bar": "missed, with an error in a change of 0.63 eV, where 0.5 was allowed and predicting no change gives 1.03", "least_change_taken_as_resolved": "0.65 eV"}}, "failed": {"barrier for electrons": "an error in a change of 1.63 eV, against a bar of 0.50 and 1.60 for predicting no change"}}, "known_limit": "Against 12 measured cases on GaN and SiC, ten of this method's conduction edges were within about 0.8 eV, as often high as low. MgO's was about 3 eV too low, and that of an oxide of Al and Ti 1.5 eV too high. So a change in the barrier for electrons between insulators was no better than predicting none. Where our DFT code holds a lanthanide's 4f shell in the core, it uses pslibrary's PAW files with an added f projector. That projector was set by agreement with VASP, so a repeat in VASP isn't wholly independent.", "caveats": ["The learned potential treated Tb as Y. DFT has Tb with its 4f shell in the core, so the edges leave out any 4f levels.", "By our own rule, a cell is partly crystallised if its cations' strongest Bragg peak is over half a perfect crystal's. Glassy ones have 0.15 to 0.4 of it, and some lie between.", "The hybrid's gaps of these glasses can miss those of real films by about 2 eV either way. Silica's is 9.9 eV against a measured 8.9 (Afanas'ev and Stesmans, 2000), and MgO's barriers on GaN are 2.3 eV for holes and 0.1 for electrons, against a measured 1.2 and 2.8 (Supardan and colleagues, 2019)."], "quench_ps": 13.8, "partly_crystallised": false, "density_g_cm3": 5.699, "optical_permittivity_zz": 3.394, "gap_ev": {"r2scan": 2.986, "hse06": 3.938, "dielectric_dependent_pbe0": 5.04, "dielectric_dependent_pbe0_with_vibrations": 4.999}, "cations": {"Sr": {"anions_around": 5.636, "median_bond_angstrom": 2.543}, "Tb": {"anions_around": 5.364, "median_bond_angstrom": 2.253}}, "largest_force_left_ev_angstrom": 0.031, "structure_from_learned_potential": {"lattice_angstrom": [[12.23, 0.0, 0.0], [0.0, 12.23, 0.0], [0.0, 0.0, 12.23]], "sites_fractional": [["O", 0.4283, 0.2442, 0.0915], ["Sr", 0.1072, 0.8618, 0.7299], ["Sr", 0.8046, 0.1335, 0.322], ["Sr", 0.5526, 0.6659, 0.7846], ["O", 0.5617, 0.643, 0.0002], ["O", 0.9974, 0.8833, 0.9282], ["Tb", 0.2549, 0.7841, 0.4954], ["Sr", 0.2738, 0.592, 0.7313], ["Sr", 0.8011, 0.8384, 0.8455], ["Tb", 0.3447, 0.8072, 0.2265], ["O", 0.8457, 0.0195, 0.4946], ["O", 0.9343, 0.2007, 0.9256], ["Sr", 0.3205, 0.0944, 0.0126], ["Tb", 0.0993, 0.005, 0.2443], ["O", 0.749, 0.8069, 0.4462], ["O", 0.053, 0.667, 0.0843], ["O", 0.6391, 0.3439, 0.1383], ["O", 0.7314, 0.7939, 0.0369], ["Sr", 0.8072, 0.3327, 0.0202], ["O", 0.2607, 0.6834, 0.3291], ["Tb", 0.5389, 0.8257, 0.0303], ["Sr", 0.061, 0.3229, 0.803], ["O", 0.7425, 0.0115, 0.755], ["O", 0.684, 0.1773, 0.9338], ["O", 0.3311, 0.9246, 0.3637], ["Tb", 0.7224, 0.9285, 0.5904], ["O", 0.5553, 0.8582, 0.845], ["Tb", 0.0345, 0.6084, 0.9072], ["O", 0.1674, 0.4328, 0.4854], ["Sr", 0.4981, 0.4519, 0.0188], ["O", 0.1847, 0.2034, 0.8987], ["O", 0.0643, 0.5141, 0.7373], ["Tb", 0.0477, 0.5515, 0.5549], ["O", 0.5651, 0.9796, 0.5439], ["Tb", 0.8078, 0.1754, 0.7942], ["O", 0.8642, 0.6491, 0.8749], ["O", 0.3573, 0.8136, 0.0506], ["Sr", 0.9075, 0.8458, 0.0986], ["O", 0.1677, 0.8525, 0.1733], ["Tb", 0.23, 0.5054, 0.3283], ["O", 0.6341, 0.521, 0.6402], ["Tb", 0.5649, 0.399, 0.7547], ["Tb", 0.1897, 0.8218, 0.9909], ["O", 0.1762, 0.7057, 0.8563], ["Tb", 0.5879, 0.1703, 0.09], ["O", 0.3859, 0.1784, 0.4425], ["Sr", 0.7456, 0.4143, 0.2856], ["O", 0.616, 0.1179, 0.2601], ["O", 0.8715, 0.5464, 0.5675], ["Sr", 0.7021, 0.7131, 0.2627], ["O", 0.1294, 0.0848, 0.0933], ["O", 0.4396, 0.5001, 0.83], ["Tb", 0.2554, 0.0614, 0.4657], ["O", 0.5182, 0.0169, 0.0171], ["O", 0.526, 0.8163, 0.2216], ["O", 0.1957, 0.1964, 0.5858], ["O", 0.3816, 0.7145, 0.6124], ["O", 0.9224, 0.9889, 0.2481], ["O", 0.6887, 0.4624, 0.8899], ["Sr", 0.0968, 0.2798, 0.066], ["O", 0.6153, 0.3357, 0.4319], ["O", 0.8847, 0.2695, 0.4292], ["O", 0.1338, 0.6985, 0.589], ["O", 0.6705, 0.2611, 0.7014], ["O", 0.0485, 0.5581, 0.3365], ["Sr", 0.5312, 0.9688, 0.3509], ["Tb", 0.5291, 0.4755, 0.4849], ["Sr", 0.4783, 0.2747, 0.291], ["Tb", 0.7357, 0.6116, 0.0], ["O", 0.9986, 0.4461, 0.9768], ["Sr", 0.9918, 0.1456, 0.5669], ["Tb", 0.3037, 0.3211, 0.5237], ["O", 0.7143, 0.7655, 0.6779], ["Sr", 0.2546, 0.1029, 0.7453], ["O", 0.8049, 0.5506, 0.1486], ["Sr", 0.5388, 0.1754, 0.5805], ["O", 0.2532, 0.9374, 0.5998], ["Sr", 0.4383, 0.8953, 0.6745], ["Tb", 0.0531, 0.0594, 0.916], ["O", 0.1571, 0.4149, 0.1984], ["Sr", 0.0478, 0.3113, 0.3472], ["O", 0.4524, 0.0888, 0.7473], ["Tb", 0.908, 0.8823, 0.3936], ["O", 0.9221, 0.337, 0.19], ["O", 0.0313, 0.053, 0.7379], ["O", 0.4456, 0.3665, 0.6164], ["O", 0.9035, 0.7548, 0.2704], ["Tb", 0.0792, 0.7239, 0.2703], ["O", 0.2151, 0.9604, 0.883], ["O", 0.0858, 0.8578, 0.3967], ["O", 0.9036, 0.2931, 0.6952], ["Sr", 0.8412, 0.4932, 0.7584], ["Tb", 0.9863, 0.5053, 0.1584], ["Sr", 0.7777, 0.3541, 0.5549], ["O", 0.1188, 0.1239, 0.3729], ["Tb", 0.7344, 0.6525, 0.541], ["O", 0.3829, 0.4278, 0.3859], ["O", 0.6536, 0.5742, 0.3978], ["Tb", 0.5824, 0.0399, 0.8517]]}, "structure_after_r2scan": {"lattice_angstrom": [[11.934, 0.339, -0.18], [0.339, 12.498, 0.065], [-0.18, 0.065, 12.328]], "sites_fractional": [["O", 0.4128, 0.2171, 0.1059], ["Sr", 0.1046, 0.867, 0.731], ["Sr", 0.8055, 0.1441, 0.3288], ["Sr", 0.5494, 0.6655, 0.7846], ["O", 0.5622, 0.6505, 0.9969], ["O", 0.9924, 0.8913, 0.9397], ["Tb", 0.2434, 0.7793, 0.4975], ["Sr", 0.2749, 0.595, 0.7341], ["Sr", 0.7917, 0.8329, 0.842], ["Tb", 0.3426, 0.8069, 0.2284], ["O", 0.8399, 0.0235, 0.4927], ["O", 0.9381, 0.2058, 0.9258], ["Sr", 0.323, 0.0659, 0.0264], ["Tb", 0.1128, 0.9993, 0.2542], ["O", 0.7635, 0.7995, 0.452], ["O", 0.063, 0.6502, 0.0819], ["O", 0.6308, 0.3422, 0.1346], ["O", 0.7323, 0.795, 0.0325], ["Sr", 0.806, 0.3258, 0.0184], ["O", 0.2619, 0.6828, 0.3322], ["Tb", 0.5391, 0.8311, 0.0291], ["Sr", 0.0685, 0.3203, 0.8085], ["O", 0.7386, 0.0068, 0.747], ["O", 0.6888, 0.1704, 0.9306], ["O", 0.3128, 0.9471, 0.3341], ["Tb", 0.7218, 0.9257, 0.5829], ["O", 0.5586, 0.8604, 0.846], ["Tb", 0.0396, 0.6019, 0.9081], ["O", 0.1631, 0.4339, 0.4835], ["Sr", 0.5082, 0.4715, 0.0146], ["O", 0.1904, 0.1891, 0.9027], ["O", 0.0765, 0.5092, 0.7409], ["Tb", 0.0478, 0.5498, 0.566], ["O", 0.5593, 0.979, 0.5267], ["Tb", 0.8215, 0.165, 0.7872], ["O", 0.8642, 0.6472, 0.8688], ["O", 0.3526, 0.8343, 0.0544], ["Sr", 0.8808, 0.8971, 0.0997], ["O", 0.1585, 0.8456, 0.1696], ["Tb", 0.2244, 0.5079, 0.3304], ["O", 0.6349, 0.5172, 0.645], ["Tb", 0.5683, 0.398, 0.7563], ["Tb", 0.177, 0.8204, 0.9906], ["O", 0.171, 0.7078, 0.8554], ["Tb", 0.5854, 0.1703, 0.0875], ["O", 0.3895, 0.1829, 0.4418], ["Sr", 0.7444, 0.4134, 0.2825], ["O", 0.6206, 0.1188, 0.2557], ["O", 0.8698, 0.5447, 0.5783], ["Sr", 0.7086, 0.7109, 0.2665], ["O", 0.129, 0.0783, 0.0997], ["O", 0.4387, 0.5042, 0.8314], ["Tb", 0.2654, 0.0651, 0.4706], ["O", 0.5278, 0.0154, 0.0166], ["O", 0.5291, 0.8196, 0.223], ["O", 0.2009, 0.1953, 0.5923], ["O", 0.3829, 0.7138, 0.6203], ["O", 0.9262, 0.0042, 0.2565], ["O", 0.6906, 0.4669, 0.8964], ["Sr", 0.1129, 0.2717, 0.0714], ["O", 0.6191, 0.3343, 0.429], ["O", 0.8879, 0.2776, 0.4308], ["O", 0.1282, 0.6984, 0.5931], ["O", 0.6786, 0.2615, 0.6995], ["O", 0.0399, 0.5618, 0.3248], ["Sr", 0.5243, 0.9803, 0.3341], ["Tb", 0.5282, 0.4725, 0.4843], ["Sr", 0.4731, 0.2761, 0.2888], ["Tb", 0.7434, 0.6179, 0.0019], ["O", 0.0002, 0.4413, 0.9735], ["Sr", 0.995, 0.1471, 0.5661], ["Tb", 0.3052, 0.3199, 0.5279], ["O", 0.6938, 0.769, 0.6728], ["Sr", 0.261, 0.0946, 0.7499], ["O", 0.8018, 0.5521, 0.1557], ["Sr", 0.5512, 0.1735, 0.5779], ["O", 0.2512, 0.934, 0.5958], ["Sr", 0.4515, 0.8904, 0.6648], ["Tb", 0.0549, 0.0607, 0.9206], ["O", 0.1616, 0.4069, 0.2044], ["Sr", 0.0522, 0.3074, 0.3485], ["O", 0.4578, 0.0842, 0.7316], ["Tb", 0.9088, 0.8887, 0.3909], ["O", 0.9243, 0.3343, 0.1885], ["O", 0.0042, 0.0563, 0.7436], ["O", 0.4502, 0.3672, 0.618], ["O", 0.8941, 0.7806, 0.252], ["Tb", 0.0689, 0.7225, 0.2559], ["O", 0.2106, 0.9536, 0.8776], ["O", 0.0871, 0.8499, 0.3933], ["O", 0.9122, 0.2914, 0.6956], ["Sr", 0.8423, 0.4866, 0.7661], ["Tb", 0.9896, 0.4967, 0.1557], ["Sr", 0.7817, 0.3602, 0.5582], ["O", 0.1164, 0.1209, 0.3832], ["Tb", 0.7263, 0.6516, 0.5444], ["O", 0.3804, 0.4237, 0.3906], ["O", 0.6507, 0.5729, 0.4004], ["Tb", 0.5868, 0.0395, 0.8494]]}, "run_times": ["r²SCAN and HSE06 on the channel's crystal in our DFT code (4 atoms): 11 s on 16 vCPUs (Intel Xeon).", "melt, quench and vibrations of the glass with PET-MAD, 6 runs (99 atoms): 619 to 832 s each on 4 vCPUs (Intel Xeon).", "r²SCAN relaxation of the glass in our DFT code, 6 runs (99 atoms): 246 to 941 s each on 16 vCPUs (Intel Xeon).", "levels of the glass in our DFT code, once with HSE06 and twice with dielectric-dependent PBE0, 6 runs (99 atoms): 425 to 1,172 s each on 16 vCPUs (Intel Xeon).", "melt and quench of the insulator on the channel with PET-MAD, 10 runs (276 atoms): 856 to 1,496 s each on 16 vCPUs (AMD EPYC, Intel Xeon).", "r²SCAN relaxation of the stack in our DFT code, 10 runs (366 atoms): 678 to 2,124 s each on 16 vCPUs (Intel Xeon)."]}